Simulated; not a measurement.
{"formula": "Fe2RhIr3", "space_group": "Cmcm", "property": "Mössbauer parameters", "of": {"nucleus": "193Ir"}, "method": {"name": "r²SCAN", "program": "dft", "known_error": "These runs use the DFT code's usual PAW data, as the ground state did."}, "notes": ["The hyperfine field rests on the calculated magnetic order, leaves out its orbital and dipolar parts, which can be as large, and isn't given as a value. It has hardly been tested at this nucleus, and may be several times off.", "Spin–orbit coupling is left out, which can move the gradients at and beside Ir. In our tests it moved some heavy elements' by next to nothing, and Bi's in Bi₂Se₃ by over half.", "The gradients are those of the magnetic state, whose order, uneven filling of the orbitals or slight distortion can give a site a gradient or an asymmetry that the structure's symmetry forbids.", "Where the asymmetry is near 1, the signs and Vzz's axis say little.", "The remaining notes are on the crystal's structure and ground state.", "r²SCAN puts the magnetic metals Cr, Fe and Co too low in energy beside many of their compounds, so one that has been made can seem unstable, most of all where that element is among its competing phases.", "r²SCAN can give a metal moments that are too large, or that the real one lacks, and can choose the wrong order."], "structure": {"cell": {"a": 8.104, "b": 4.662, "c": 8.624}, "sites": [["Fe", "8g", 0.1667, 0.1668, 0.25], ["Rh", "4c", 0, 0.6668, 0.25], ["Ir", "4a", 0, 0, 0], ["Ir", "8e", 0.3307, 0, 0]], "relaxed_in": "r²SCAN", "starting_structure": "a calculated one from the Alexandria database"}, "values": {"sites": {"Ir1": {"isomer_shift_mm_per_s": 0.54, "quadrupole_splitting_mm_per_s": 1.28, "Vzz_1e21_V_per_m2": 7.7, "asymmetry": 0.7, "Vzz_axis": "at 36° to its shortest bond (to Fe)", "contact_hyperfine_field_T": null}, "Ir2": {"isomer_shift_mm_per_s": 0.56, "quadrupole_splitting_mm_per_s": -0.96, "Vzz_1e21_V_per_m2": -5.48, "asymmetry": 0.95, "Vzz_axis": "at 66° to its shortest bond (to Fe)", "contact_hyperfine_field_T": null}}, "mean_isomer_shift_mm_per_s": 0.56}, "ground_state": {"method": "r²SCAN", "program": "dft", "energy_above_hull_meV_per_atom": 38, "magnetic_order": "antiferromagnetic"}, "notes_on_the_results": {"notes": ["The parameters are for atoms at rest. Velocities are for the γ ray of 73 keV. The splitting has the sign of eQVzz, for the ground level's tabulated quadrupole moment Q of +751 mb (Stone, IAEA, INDC(NDS)-0833, 2021). A site's number counts its element's sites in the structure's order.", "At Ir1 the calculation gives a contact hyperfine field of zero.", "At Ir2 the calculation gives a contact hyperfine field of zero.", "By Löwdin's projections in the DFT code, Ir1's d orbitals hold 7.96 electrons, and dxy + dx²−y² − (dxz + dyz)/2 − dz² is −0.09, with z along the axis of Vzz; Ir2's d orbitals hold 7.96 electrons, and dxy + dx²−y² − (dxz + dyz)/2 − dz² is +0.06, with z along the axis of Vzz. These counts move charge from anions to cations, so they compare only between sites with like neighbours, and to about 0.03 electron. A positive imbalance makes Vzz more positive, but uneven p orbitals, which aren't counted, often outweigh it.", "The isomer shift is against Ir metal, from the density at the nucleus by a straight line that is fitted to the measured shifts of 7 sites. So few sites make the known error itself unsure, and five of them are complex ions, which we calculated in salts of our own choice."]}, "run_times": {"this_property": ["r²SCAN single point with electric field gradients (12 atoms, 1,200 k-points, spin-polarised): 2.1 min on 16 vCPUs (Intel Xeon).", "r²SCAN single point with electric field gradients on a coarser k-mesh as a check (12 atoms, 540 k-points, spin-polarised): 2.7 min on 4 vCPUs (Intel Xeon).", "r²SCAN single point (12 atoms, 540 k-points, spin-polarised): 1.8 min on 16 vCPUs (Intel Xeon).", "Together these used 73 vCPU-minutes."]}}